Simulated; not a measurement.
{"formula": "TlAcTe2", "space_group": "R-3m", "property": "effective masses", "method": {"name": "r²SCAN+rVV10 without spin–orbit coupling or phonons, as the bare bands' conductivity masses, averaged over each edge's carriers at 300 K", "program": "The DFT code and BoltzTraP2 26.3.1", "known_error": "In our tests against HSE06 with spin–orbit coupling, r²SCAN's mean masses were 8% off for the electrons of 12 semiconductors and 13% off for the holes of nine, which were mostly too light."}, "notes": ["A carrier's mass is the harmonic mean over directions.", "The distance to the next band is the least at one k-point, among the states within 0.1 eV of the edge.", "Spin–orbit coupling on its heavy atoms can change the masses markedly.", "Coordinates of k are in the reciprocal axes of the conventional cell.", "The remaining notes are on the crystal's structure and ground state.", "The gap in r²SCAN+rVV10 is typically 20 to 30% too narrow, by our tests."], "values": {"electron_mass_mₑ": 0.57, "electron_masses_by_direction_mₑ": {"in the ab plane": 0.46, "along c": 1.1}, "electron_density_of_states_mass_mₑ": 1.6, "effective_density_of_conduction_states_at_300_K_per_cm3": 5.1e+19, "conduction_bottom_at": "zone-boundary point k = (0, 0.5, 1)", "distance_to_the_next_conduction_band_eV": 0.8, "hole_mass_mₑ": 0.31, "hole_masses_by_direction_mₑ": {"in the ab plane": 0.32, "along c": 0.29}, "hole_density_of_states_mass_mₑ": 0.29, "effective_density_of_valence_states_at_300_K_per_cm3": 3.9e+18, "valence_top_at": "zone-boundary point k = (0, 0, 1.5)", "distance_to_the_next_valence_band_eV": 0.78}, "structure": {"cell": {"a": 4.782, "c": 24.068}, "sites": [["Tl", "3a", 0, 0, 0], ["Ac", "3b", 0, 0, 0.5], ["Te", "6c", 0, 0, 0.2443]], "relaxed_in": "r²SCAN+rVV10", "starting_structure": "a calculated one from the Alexandria database"}, "ground_state": {"method": "r²SCAN+rVV10", "program": "dft", "energy_above_hull_meV_per_atom": 23, "magnetic_order": "none"}, "run_times": {"this_property": ["r²SCAN+rVV10 single point with band energies, 2 runs (4 atoms, 64 k-points): 19 s (bands at 48 k-points) and 37 s (bands at 210 k-points) on 4 vCPUs (Intel Xeon).", "r²SCAN+rVV10 single point with band energies, 4 runs (4 atoms, 64 k-points): from 13 s (bands at 320 k-points) to 18 s (bands at 258 k-points) on 16 vCPUs (Intel Xeon), summing to 61 s.", "BoltzTraP2, band interpolation and Boltzmann transport (4 atoms, 2 bands, 729 irreducible k-points): 24 s on 4 vCPUs (AMD EPYC).", "Together these used 22 vCPU-minutes."]}}